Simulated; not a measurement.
{"series": "Reduction of Ti(IV) with 1 × L, at a net charge of +2, to Ti(III), with a proton for each electron", "what_changes": "the ligand L", "about": "These values are gathered from the members' own records, and the series may have further members that aren't given here. A pair of members is compared in the methods that have both. The methods disagree on it if two put it in opposite orders, each by more than any stated margin, and it's otherwise too close to tell if one is within that margin. Signs are counted likewise. A percentage is null where the mean size is within the margin. Agreement between methods doesn't show that they're right.", "quantities": [{"quantity": "standard potential against the hydrogen electrode, in V, with 12 outer waters", "methods_and_checks": ["Single points in def2-TZVPD and SMD water, with any CCSD(T) in a local approximation (DLPNO) and near its basis limit, on B3LYP-D4's structures and vibrations of the lowest forms that a learned potential proposed, at 25 °C. Any CCSD(T) has ωB97M-V's outer waters. All methods share their arrangements, which scatter by about 6 kJ/mol a solute, so small differences between members may be chance. Against 76 potentials that were measured, or follow from measured constants, ωB97M-V's values with 12 outer waters were 0.20 V off on average (34% of their mean size), with a mean error of +0.12. The other methods' average misses were: PBE0-D3(BJ) 0.19, r²SCAN-D4 0.31, CCSD(T) 0.08 (on 12). Between like-charged cases that differ only in the ion or the ligand, the 104 changes were off by 35% of their measured mean size, and 96% of the 83 of 0.2 V or more had the right sign. Within one oxidation state, the 46 changes were off by 14% of their measured mean size, and 100% of the 35 of 0.2 V or more had the right sign. The check of ωB97M-V, whose marks were 0.3 V, 50% and 85%, was passed."], "members": [{"member": "chloride", "note": "[TiCl(OH)(H₂O)₄]²⁺ + H⁺ + e⁻ ⇌ [TiCl(H₂O)₅]²⁺.", "ωB97M-V": 0.39, "PBE0-D3(BJ)": 0.16, "r²SCAN-D4": -0.46}, {"member": "fluoride", "note": "[TiF(OH)(H₂O)₄]²⁺ + H⁺ + e⁻ ⇌ [TiF(H₂O)₅]²⁺. Its record lists a doubt.", "ωB97M-V": 0.46, "PBE0-D3(BJ)": 0.26, "r²SCAN-D4": -0.33}], "agreement": {"margin": 0.05, "all methods": {"on_each_member's_sign": {"agree": 0, "disagree": 2}, "on_each_pair's_order": {"agree": 1, "disagree": 0}}, "PBE0-D3(BJ) against ωB97M-V": {"on_each_member's_sign": {"agree": 2, "disagree": 0}, "on_each_pair's_order": {"agree": 1, "disagree": 0}, "mean_difference": -0.215, "mean_absolute_difference_as_percent_of_the_mean_size": 50.6, "mean_absolute_difference_in_changes_between_members_as_percent_of_their_mean_size": 42.9}, "r²SCAN-D4 against ωB97M-V": {"on_each_member's_sign": {"agree": 0, "disagree": 2}, "on_each_pair's_order": {"agree": 1, "disagree": 0}, "mean_difference": -0.82, "mean_absolute_difference_as_percent_of_the_mean_size": 192.9, "mean_absolute_difference_in_changes_between_members_as_percent_of_their_mean_size": 85.7}}}, {"quantity": "standard potential against the hydrogen electrode, in V, with no outer waters", "methods_and_checks": ["Single points in def2-TZVPD and SMD water, with any CCSD(T) in a local approximation (DLPNO) and near its basis limit, on B3LYP-D4's structures and vibrations of the lowest forms that a learned potential proposed, at 25 °C. Each species' form was chosen by ωB97M-V, allowing for outer waters, and so needn't be its lowest without them, or in another method. Against 76 potentials that were measured, or follow from measured constants, ωB97M-V's values with no outer waters were 0.47 V off on average (83% of their mean size), with a mean error of +0.43. The other methods' average misses were: PBE0-D3(BJ) 0.36, r²SCAN-D4 0.27, LC-ωPBE-D3(BJ) 0.44, CCSD(T) 0.29 (on 12). Between like-charged cases that differ only in the ion or the ligand, the 104 changes were off by 29% of their measured mean size, and 99% of the 83 of 0.2 V or more had the right sign. Within one oxidation state, the 46 changes were off by 18% of their measured mean size, and 100% of the 35 of 0.2 V or more had the right sign. The check of ωB97M-V, whose marks were 0.3 V, 50% and 85%, was missed."], "members": [{"member": "chloride", "note": "[TiCl(OH)(H₂O)₄]²⁺ + H⁺ + e⁻ ⇌ [TiCl(H₂O)₅]²⁺.", "ωB97M-V": 0.82, "PBE0-D3(BJ)": 0.66, "r²SCAN-D4": 0.11, "LC-ωPBE-D3(BJ)": 0.92}, {"member": "fluoride", "note": "[TiF(OH)(H₂O)₄]²⁺ + H⁺ + e⁻ ⇌ [TiF(H₂O)₅]²⁺. Its record lists a doubt.", "ωB97M-V": 0.71, "PBE0-D3(BJ)": 0.57, "r²SCAN-D4": 0.01, "LC-ωPBE-D3(BJ)": 0.8}], "agreement": {"margin": 0.05, "all methods": {"on_each_member's_sign": {"agree": 1, "disagree": 0, "too_close_to_tell": 1}, "on_each_pair's_order": {"agree": 1, "disagree": 0}}, "PBE0-D3(BJ) against ωB97M-V": {"on_each_member's_sign": {"agree": 2, "disagree": 0}, "on_each_pair's_order": {"agree": 1, "disagree": 0}, "mean_difference": -0.15, "mean_absolute_difference_as_percent_of_the_mean_size": 19.6, "mean_absolute_difference_in_changes_between_members_as_percent_of_their_mean_size": 18.2}, "r²SCAN-D4 against ωB97M-V": {"on_each_member's_sign": {"agree": 1, "disagree": 0, "too_close_to_tell": 1}, "on_each_pair's_order": {"agree": 1, "disagree": 0}, "mean_difference": -0.705, "mean_absolute_difference_as_percent_of_the_mean_size": 92.2, "mean_absolute_difference_in_changes_between_members_as_percent_of_their_mean_size": 9.1}, "LC-ωPBE-D3(BJ) against ωB97M-V": {"on_each_member's_sign": {"agree": 2, "disagree": 0}, "on_each_pair's_order": {"agree": 1, "disagree": 0}, "mean_difference": 0.095, "mean_absolute_difference_as_percent_of_the_mean_size": 12.4, "mean_absolute_difference_in_changes_between_members_as_percent_of_their_mean_size": 9.1}}}]}